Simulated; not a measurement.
{"formula": "V2FeRh", "space_group": "Pmma", "property": "Bader charges", "method": {"name": "r²SCAN, with Bader's analysis of the density", "program": "our DFT code", "known_error": "In our tests on over 100 crystals, our DFT code's and VASP's mean charges of an element differed by 0.01 e in the median, and by about 0.3 e at most, in perchlorates, where our DFT code's match a calculation with all the electrons."}, "notes": ["Sites are numbered by element in the order of the structure's list, and are given only where an element's atoms differ by 0.05 e or more.", "A Bader charge is not an oxidation state: in a salt it's usually smaller, and in an alloy it also counts how the atoms share the space.", "Our own script averages the atoms' charges, and gives any maximum of the density on a bond between two like atoms of a non-metal or metalloid to those atoms.", "Electrons between the atoms, as in an electride, count as an atom's unless the density has a maximum there.", "The remaining notes are on the crystal's structure and ground state.", "r²SCAN puts the magnetic metals Cr, Fe and Co too low in energy beside many of their compounds, so one that has been made can seem unstable, most of all where that element is among its competing phases.", "r²SCAN can give a metal moments that are too large, or that the real one lacks, and can choose the wrong order."], "caution": "The crystal's structure or ground state is in some doubt; see the notes after the results.", "structure": {"cell": {"a": 4.296, "b": 2.875, "c": 8.595}, "sites": [["V", "2e", 0.25, 0, 0.1228], ["V", "2e", 0.25, 0, 0.6494], ["Fe", "2f", 0.25, 0.5, 0.8826], ["Rh", "2f", 0.25, 0.5, 0.3899]], "relaxed_in": "r²SCAN", "starting_structure": "a calculated one from the Alexandria database"}, "values": {"mean_charges_e": {"V": 0.95, "Fe": -0.73, "Rh": -1.17}, "charges_of_unlike_sites_e": {"V1": 0.87, "V2": 1.02}, "mean_basin_volumes_Å3": {"V": 10.3, "Fe": 14.4, "Rh": 18.0}}, "ground_state": {"method": "r²SCAN", "program": "our DFT code", "energy_above_hull_meV_per_atom": 124, "magnetic_order": "antiferromagnetic", "kind_of_order_is_decided_in_this_method": false}, "notes_on_the_results": {"notes": ["The remaining notes are on the crystal's structure and ground state.", "The crystal's relaxation moved far from the starting structure.", "The magnetic order is undecided, since the lowest states are too close to rank with confidence."]}, "run_times": {"this_property": ["Our DFT code, r²SCAN single point with Bader charges (16 atoms, 384 k-points, spin-polarised): 80 s on 16 vCPUs (Intel Xeon)."]}}